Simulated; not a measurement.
{"formula": "Ru2CrSn", "space_group": "Fm-3m", "property": "vacancy", "of": {"defect": "Cr vacancy", "ends_as": "Ru on Cr's site beside a vacancy of Ru", "charge": 0}, "method": {"name": "r²SCAN supercell, relaxed in a fixed cell", "program": "dft", "known_error": "In 25 pure metals the vacancy's energy was 0.3 eV from the measured one on average and up to 1.1 eV off; no alloy or metallic compound was checked, and of magnetic compounds only two oxides, whose O vacancies were 0.3 and 0.9 eV too high."}, "notes": ["It is in an antiferromagnetic supercell of 80 atoms that repeats every 11.6 Å.", "In the compound the chemical potential of Cr is at most its element's, and wherever it is lower, the vacancy costs less by as much.", "The values leave out spin–orbit coupling.", "The remaining notes are on the crystal's structure and ground state.", "r²SCAN can give a metal moments that are too large, or that the real one lacks, and can choose the wrong order."], "structure": {"cell": {"a": 6.189}, "sites": [["Ru", "8c", 0.25, 0.25, 0.25], ["Cr", "4a", 0, 0, 0], ["Sn", "4b", 0.5, 0.5, 0.5]], "relaxed_in": "r²SCAN", "starting_structure": "a calculated one from the Materials Cloud three-dimensional crystals database, as copied in the data set Massive Atomic Diversity"}, "values": {"formation_energy_with_its_atom_put_in_its_element_eV": 2.38, "the_same_with_no_atom_moved_eV": 3.0, "element_as": "antiferromagnetic bcc Cr (space group Im-3m)", "change_of_net_moment_muB": 4.4}, "ground_state": {"method": "r²SCAN", "program": "dft", "energy_above_hull_meV_per_atom": 0, "magnetic_order": "antiferromagnetic"}, "notes_on_the_results": {"notes": ["Relaxing moves the nearest atoms: 8 Ru by between 2.58 Å inwards and 0.01 Å outwards; 6 Sn by between 0.07 Å inwards and 0.03 Å outwards. One Ru atom moves into the empty site and leaves its own, so the defect is an antisite beside a vacancy of Ru. The distances that shorten by 0.4 Å or more, to under 3.6 Å, are 3 Ru–Ru from 3.09 to 2.66 Å, 3 Ru–Ru from 4.38 to 2.71 Å, 1 Ru–Ru from 5.36 to 2.74 Å and 3 Ru–Sn from 5.13 to 3.18 Å.", "One Cr lies 7.6 Å away, about as far as the supercell reaches, yet its bond to one Sn, which is 5.4 Å from the defect, goes from 3.09 to 3.20 Å. So the distortion may be that of the defect and its copies together, and a lone one's may differ. A learned potential (PET-OMat) gave DFT its first guess. It also pushed the atoms around this vacancy to look for other minima, and the lowest that it reached in that way led DFT to the form that counts. Such a search can miss a still lower one. Also relaxed: the same site from its first guess, 0.36 eV higher (its largest move is Sn's 0.06 Å). That comparison is only on the relaxation's coarser k-points.", "The remaining notes are on the crystal's structure and ground state.", "Spin–orbit coupling takes the ground state's density of states at the Fermi level from 0.04 to 0.43 per eV per atom."]}, "run_times": {"this_property": ["The learned potential PET-OMat, relaxations of a supercell with a vacancy (79 atoms, 1 defect position): 34 s on 16 vCPUs (AMD EPYC).", "r²SCAN relaxation in a fixed cell, 3 runs (3×3×3 k-mesh, spin-polarised): from 3.4 min (79 atoms, 4 steps) to 11 min (79 atoms, 6 steps) on 16 vCPUs (AMD EPYC), summing to 20 min.", "r²SCAN single point, 2 runs (spin-polarised): 37 s (16 atoms, 625 k-points) and 6.2 min (79 atoms, 3×3×3 k-mesh) on 16 vCPUs (AMD EPYC).", "r²SCAN single point (16 atoms, 135 k-points, spin-polarised): 35 s on 4 vCPUs (AMD EPYC).", "r²SCAN single point (79 atoms, 5×5×5 k-mesh, spin-polarised): 8.7 min on 32 vCPUs (AMD EPYC).", "Together these used 12 vCPU-hours.", "Its runs, timed or not, include those on the perfect crystal, but not any shared ones behind its element's energy."]}}